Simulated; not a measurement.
{"title": "PF₃ breaking its P–F bond, on bare Ge(111), with adatoms and rest atoms (2×2)", "sort": "an etchant's dissociation", "process": "chemical etching, by neutral molecules or atoms in a vacuum, with no ions, light or solvent", "equation": "the surface + PF₃(g) → F (on 1 Ge) + PF₂ (on 1 Ge)", "notation": "A star marks an atom that is bound to the rest of the solid, a dot a dangling bond, and (g) one molecule or atom in the gas.", "surface": "bare Ge(111), with adatoms and rest atoms (2×2).", "molecules": ["PF₃, phosphorus trifluoride"], "series": [{"series": "A molecule breaks one of its bonds on a bare surface (the surface: bare Ge(111), with adatoms and rest atoms (2×2))", "what_changes": "the etchant", "here": "PF₃"}, {"series": "A molecule breaks one of its bonds on a bare surface (the etchant: PF₃)", "what_changes": "the surface and its site", "here": "bare Ge(111), with adatoms and rest atoms (2×2)"}], "method": {"slab": "The slab was cut from the bulk crystal, with 3 bilayers, adatoms on T4 sites and an H-capped back. The lowest bilayer and its H are held. For this record DFT relaxed all but the 36 held atoms of the slab's 87 (Ge₇₅H₁₂), in a periodic cell of 13.86 by 13.86 Å at 120° (1.66 nm²) that is 27.5 Å high. The cell's sides and the held atoms' places were set beforehand, with our DFT code, another plane-wave PAW code.", "dft": "Plane-wave PAW DFT in VASP 6.6.1, with a cutoff of 500 eV, a 2×2 mesh of k-points shifted from Γ by 0.5 and 0.5 of a step, Gaussian smearing of 0.01 eV and a dipole correction. Each gas is one molecule in a box, at the same cutoff. The PAW datasets are VASP's F_GW_new, Ge_GW, Ge_d, H_GW and P_h, whose projectors are applied in real space on slabs. Of an element's two, the one with the d shell as valence is for its atoms in the bonds that the search named, those that leave, those bound to N, O or F before the step, and a gas's. Structures were converged on r²SCAN+rVV10's own forces, to 0.045 eV/Å unless a doubt says otherwise, by our optimiser, in which a learned potential only chooses the next point. Each energy is then a single point from a fresh start, with its total moment held at a whole number. Where a closed shell on a slab had orbitals that polarise easily, or a narrow gap, a start with opposed moments was tried too, and a triplet if that won, if the gap was narrow or, in r²SCAN+rVV10, if one atom had filled and empty levels close together. A molecule with a small gap was tried at other total moments. Other methods began from r²SCAN+rVV10's moments, and on a slab kept an open shell's total. The lowest state is given, and that search can miss a lower one. The values in HSE06-D3(BJ), rev-vdW-DF2 and RPBE are such single points on r²SCAN+rVV10's structures, and not those methods' own minima or saddles. RPBE has no dispersion term, so can put a state that dispersion binds, as it does a large adsorbed molecule, far too high. Short launches in RPBE start each run, seed its spins, and print the charges of r²SCAN+rVV10's orbitals, which they then hold still. Their energies and forces, of which VASP can warn, aren't used. HSE06's exact exchange is on VASP's coarser grid (PRECFOCK = Fast), which by an estimate puts about 1% of such cases off by 0.02 to 0.05 eV, or over 10% of a small value.", "search": "Paths were searched with the potential PET-MAD (PET-MAD-S 1.6, learned from r²SCAN without spin), with D3(BJ) added. From 4 choices of reacting atoms it relaxed 112 poses with the bonds half made, tried to climb from 16 of them to saddles, and drove the bonds from 10 other starts, and found 8 paths, repeats included. The choices were of these sorts: with only F drawn to Ge; with F drawn to Ge and P to Ge. 5 of the lowest paths were then tried in DFT. The record gives one that runs downhill from the gas if there is one, and otherwise the lowest, preferring those without side reactions. Each saddle has a negative curvature in DFT, and was followed down on both sides. A lower path, or another reaction altogether, may exist. Any barrier between the gas and the path's start wasn't searched for in DFT. Beside those counts, a second search from 40 new starts, with another learned potential, offered DFT two further paths. The lowest product was sought from poses of the whole gas, and then by 198 relaxations in another learned potential, with the fragments set down at random sites or as in like cases' products. DFT relaxed 5 of the forms that those searches gave. The times that are listed leave out those searches' runs on the potentials.", "zero_point_terms": "They are harmonic, from the vibrations of 13 atoms at and around the reacting bonds, with all the others held. DFT's are from central differences of 0.03 Å, which soften the turning of an X–H, so that a free H₂'s or HF's reads up to about 200i cm⁻¹. "}, "known_errors": ["This sort of step hasn't been checked against measurements. Where 17 saddles from the same search were set against experiments, mostly for small molecules on silicon and metals, r²SCAN+rVV10's energy from the gas was off by 0.38 eV on average (70% of their mean size), and too low in 16. These checks, and any counts of repeated searches, are from calculations in our DFT code, another code. The quickest 26 of 28 steps that were searched afresh in both codes had the same sort of outcome, though in one a search found only a part of the path. Their r²SCAN+rVV10 barriers and other energies differed by a mean 0.018 eV (under 2%), and by at most 0.05 eV but for two reaction energies (0.13 and 0.28 eV), whose searches probably found different products. The other 2 weren't compared.", "In a random 44 steps with a whole barrier, a harder search from another seed moved that by a mean 0.04 eV (3%), and lowered no highest saddle by over 0.05 eV, but in two it found only a barrier 0.3 or 0.5 eV (5 or 48%) higher. Of eight with a partial or stray path, it lowered one by 1.05 eV (75% of those barriers' mean). Of 11 with no barrier, it gave a saddle in one. ", "Energies are electronic ones, extrapolated to no smearing, with no zero-point, thermal or entropy terms and no spin–orbit coupling. They hold for this slab and coverage, and the slab's size wasn't varied for this case.", "The usual search tries only some starts, at nearby pairs of sites, so for a dissociation it can miss a much easier route, such as an attack from another side or by a farther atom."], "doubts": ["Some of these results are doubtful; see the notes after them."], "reacting_bonds": {"mechanism_searched": "One P–F bond parts. The halves were drawn towards open atoms of the surface, but are free to end anywhere, or to part further.", "site_and_mechanism": "with F drawn to Ge and P to Ge", "bonds_to_break": ["F89–P88"], "pairs_that_the_search_drew_together": ["Ge63–F89", "Ge73–P88"]}, "outcome": "One saddle was found on the path. The lowest product found with no other bond of the gas parted is F (on 1 Ge) + PF₂ (on 1 Ge), with the surface's Ge49–Ge73 parted.", "values": [{"quantity": "barrier", "definition": "The energy of the saddle less that of intermediate 1.", "eV": {"r²SCAN+rVV10": 1.02, "HSE06-D3(BJ)": 1.14, "rev-vdW-DF2": 1.05, "RPBE": 1.14}, "agreement": "The slab's 3 methods with dispersion span 0.12 eV, or 12% of r²SCAN+rVV10's value.", "zero_point_term_to_add_eV": {"r²SCAN+rVV10": -0.01}}, {"quantity": "saddle's energy from the gas", "definition": "The energy of the saddle less that of the reactants apart. It's negative where the saddle lies below the gas's level.", "eV": {"r²SCAN+rVV10": 0.7, "HSE06-D3(BJ)": 0.75, "rev-vdW-DF2": 0.75, "RPBE": 1.27}, "agreement": "The slab's 3 methods with dispersion agree on the sign, and span 0.05 eV, or 7% of r²SCAN+rVV10's value. RPBE, without dispersion, has the same sign as r²SCAN+rVV10.", "zero_point_term_to_add_eV": {"r²SCAN+rVV10": 0.0}}, {"quantity": "reverse barrier", "definition": "The energy of the saddle less that of the path's end.", "eV": {"r²SCAN+rVV10": 0.89, "HSE06-D3(BJ)": 0.99, "rev-vdW-DF2": 0.75, "RPBE": 1.1}, "agreement": "The slab's 3 methods with dispersion span 0.24 eV, or 27% of r²SCAN+rVV10's value.", "zero_point_term_to_add_eV": {"r²SCAN+rVV10": -0.01}}, {"quantity": "largest rise", "definition": "Each method's own largest rise from one state to a later one, between the reactants and the products, among the states that it calculated. In r²SCAN+rVV10 it's from intermediate 1 to the saddle.", "eV": {"r²SCAN+rVV10": 1.02, "HSE06-D3(BJ)": 1.14, "rev-vdW-DF2": 1.05, "RPBE": 1.27}, "agreement": "The slab's 3 methods with dispersion span 0.12 eV, or 12% of r²SCAN+rVV10's value.", "zero_point_term_to_add_eV": {"r²SCAN+rVV10": -0.01}}, {"quantity": "adsorption energy", "definition": "The energy of intermediate 1 less that of the reactants apart. It's negative where the gas binds, before it reacts. Only places near the reacting sites were searched.", "eV": {"r²SCAN+rVV10": -0.31, "HSE06-D3(BJ)": -0.39, "rev-vdW-DF2": -0.29, "RPBE": 0.13}, "agreement": "The slab's 3 methods with dispersion agree on the sign, and span 0.10 eV, or 32% of r²SCAN+rVV10's value. RPBE, without dispersion, has the opposite sign to r²SCAN+rVV10.", "zero_point_term_to_add_eV": {"r²SCAN+rVV10": 0.01}}, {"quantity": "reaction energy", "definition": "The energy of the path's end less that of the reactants apart. It's negative where the step releases energy. The product is the minimum in which this path ends, and may not be the lowest.", "eV": {"r²SCAN+rVV10": -0.19, "HSE06-D3(BJ)": -0.24, "rev-vdW-DF2": 0.01, "RPBE": 0.17}, "agreement": "The slab's 3 methods with dispersion lie on both sides of zero, and span 0.25 eV, or 132% of r²SCAN+rVV10's value. RPBE, without dispersion, has the opposite sign to r²SCAN+rVV10.", "zero_point_term_to_add_eV": {"r²SCAN+rVV10": 0.01}}, {"quantity": "reaction energy to the lowest product found", "definition": "The energy of the same bond's splitting, to the lowest product of a separate search over sites and conformers, which a learned potential proposed and DFT relaxed. No path to that product was calculated. This case's series take this value. In it P88 is bonded to F91, F90 and Ge65; F89 is bonded to Ge63.", "eV": {"r²SCAN+rVV10": -0.49, "HSE06-D3(BJ)": -0.6, "rev-vdW-DF2": -0.23, "RPBE": 0.16}, "agreement": "The slab's 3 methods with dispersion agree on the sign, and span 0.37 eV, or 76% of r²SCAN+rVV10's value. RPBE, without dispersion, has the opposite sign to r²SCAN+rVV10."}], "rate_constants": {"about": "log₁₀ of rates in s⁻¹ over one saddle at one site, by harmonic transition-state theory. Each takes its method's energies, and r²SCAN+rVV10's quantum vibrations of the atoms that the zero-point terms cover, with those under 50 cm⁻¹ raised to that. The spread is that of the methods with dispersion. It isn't the whole error, since tunnelling, other paths, anharmonic motion and the other atoms' entropy are left out. None is given where a barrier is too low for the theory, or from a molecule that the method binds by under 3kT. They haven't been checked against measurements, and aren't rates of growth or etching.", "tables": [{"of": "From the gas over the saddle. It's for a free site and an ideal gas at 1 Torr, and holds while adsorbed molecules mostly desorb again. None is given where they would mostly fill the site.", "rates": [{"celsius": 25, "log10_per_second": {"r²SCAN+rVV10": -11.7, "HSE06-D3(BJ)": -12.4, "rev-vdW-DF2": -12.5, "RPBE": -21.3}, "spread_in_decades": 0.8}, {"celsius": 250, "log10_per_second": {"r²SCAN+rVV10": -6.2, "HSE06-D3(BJ)": -6.6, "rev-vdW-DF2": -6.7, "RPBE": -11.7}, "spread_in_decades": 0.5}, {"celsius": 600, "log10_per_second": {"r²SCAN+rVV10": -3.1, "HSE06-D3(BJ)": -3.4, "rev-vdW-DF2": -3.4, "RPBE": -6.4}, "spread_in_decades": 0.3}]}, {"of": "From intermediate 1 over the saddle. The molecule can desorb instead, so this doesn't rank gases by how readily they react.", "rates": [{"celsius": 25, "log10_per_second": {"r²SCAN+rVV10": -5.8, "HSE06-D3(BJ)": -7.8, "rev-vdW-DF2": -6.3, "RPBE": null}, "spread_in_decades": 2.0}, {"celsius": 250, "log10_per_second": {"r²SCAN+rVV10": 1.5, "HSE06-D3(BJ)": 0.3, "rev-vdW-DF2": 1.2, "RPBE": null}, "spread_in_decades": 1.2}, {"celsius": 600, "log10_per_second": {"r²SCAN+rVV10": 5.4, "HSE06-D3(BJ)": 4.7, "rev-vdW-DF2": 5.2, "RPBE": null}, "spread_in_decades": 0.7}]}, {"of": "Backwards from the path's end over the saddle.", "rates": [{"celsius": 25, "log10_per_second": {"r²SCAN+rVV10": -2.7, "HSE06-D3(BJ)": -4.4, "rev-vdW-DF2": -0.3, "RPBE": -6.2}, "spread_in_decades": 4.1}, {"celsius": 250, "log10_per_second": {"r²SCAN+rVV10": 3.7, "HSE06-D3(BJ)": 2.8, "rev-vdW-DF2": 5.1, "RPBE": 1.7}, "spread_in_decades": 2.3}, {"celsius": 600, "log10_per_second": {"r²SCAN+rVV10": 7.1, "HSE06-D3(BJ)": 6.6, "rev-vdW-DF2": 8.0, "RPBE": 6.0}, "spread_in_decades": 1.4}]}]}, "notes": ["Where two minima follow each other on the path, the saddle between them wasn't located. They can differ in conformation or in bonding."], "states": {"about": "All of these are r²SCAN+rVV10's, unless a key names another method. An atom's number is its place in the cell, and a bonded neighbour is any atom within about 1.3 times the sum of the covalent radii, which at a saddle can be a mere contact. Energies count from the surface before the step, with any arriving gas far away. An imaginary wavenumber is from DFT's curvature along a direction that the optimiser's model gave, so its size is roughly a lower limit. A slab's gap and edges are those of the whole thin slab at its k-points, surface states and underside included, so they aren't the material's own. Those points omit Γ, so they can overstate even the slab's gap, and serve only to compare states. Where a molecule has no bound empty level, its LUMO is a state of its box. The dipole is the whole cell's, and is positive where its positive end is on top. Bader's charges are left out where their basins were doubtful, and on a slab with covalent bonds between like atoms, where their signs can mislead. Hirshfeld's are on another scale, and are usually several times smaller. ", "in_order": [{"state": "the surface before the step", "is": "a minimum", "bonded_neighbours_Å": {"Ge63": "Ge59 2.48, Ge51 2.48, Ge50 2.48", "Ge73": "Ge49 2.59, Ge61 2.63, Ge71 2.63, Ge62 2.64"}, "hirshfeld_charges_e": {"Ge63": -0.06, "Ge73": 0.07}, "gap_eV": {"r²SCAN+rVV10": 0.59, "HSE06-D3(BJ)": 0.86}, "band_edges_from_the_vacuum_eV": {"r²SCAN+rVV10": {"highest_filled": -4.79, "lowest_empty": -4.2}, "HSE06-D3(BJ)": {"highest_filled": -4.87, "lowest_empty": -4.01}}, "dipole_e_Å": -0.23}, {"state": "the arriving gas", "is": "a molecule of PF₃", "lengths_Å": {"F89–P88": 1.57}, "bonded_neighbours_Å": {"P88": "F89 1.57, F90 1.57, F91 1.57", "F89": "P88 1.57"}, "hirshfeld_charges_e": {"P88": 0.42, "F89": -0.14}, "homo_lumo_gap_eV": {"r²SCAN+rVV10": 7.1, "HSE06-D3(BJ)": 8.04}}, {"state": "the path's start", "is": "a minimum", "energy_eV": -0.23, "lengths_Å": {"F89–P88": 1.58, "Ge63–F89": 3.45, "Ge73–P88": 3.85}}, {"state": "intermediate 1", "is": "a minimum", "energy_eV": -0.31, "lengths_Å": {"F89–P88": 1.58, "Ge63–F89": 4.08, "Ge73–P88": 4.34}, "bonded_neighbours_Å": {"Ge63": "Ge51 2.48, Ge59 2.48, Ge50 2.48", "Ge73": "Ge49 2.59, Ge62 2.64, Ge71 2.64, Ge61 2.64", "P88": "F91 1.57, F89 1.58, F90 1.58", "F89": "P88 1.58"}, "hirshfeld_charges_e": {"Ge63": -0.06, "Ge73": 0.08, "P88": 0.41, "F89": -0.14}, "gap_eV": {"r²SCAN+rVV10": 0.58, "HSE06-D3(BJ)": 0.84}, "dipole_e_Å": -0.41}, {"state": "the saddle", "is": "a saddle", "energy_eV": 0.7, "lengths_Å": {"F89–P88": 1.84, "Ge63–F89": 2.1, "Ge73–P88": 2.54}, "bonded_neighbours_Å": {"Ge63": "F89 2.10, Ge51 2.43, Ge59 2.43, Ge50 2.43", "Ge73": "P88 2.54, Ge71 2.66, Ge62 2.66, Ge61 2.90, Ge49 3.04", "P88": "F90 1.57, F91 1.57, F89 1.84, Ge73 2.54", "F89": "P88 1.84, Ge63 2.10"}, "hirshfeld_charges_e": {"Ge63": 0.13, "Ge73": 0.04, "P88": 0.39, "F89": -0.15}, "gap_eV": {"r²SCAN+rVV10": 0.48, "HSE06-D3(BJ)": 0.74}, "dipole_e_Å": -0.22}, {"state": "the path's end", "is": "a minimum", "energy_eV": -0.19, "lengths_Å": {"F89–P88": 5.11, "Ge63–F89": 1.77, "Ge73–P88": 2.43}, "bonded_neighbours_Å": {"Ge63": "F89 1.77, Ge59 2.43, Ge50 2.43, Ge51 2.43", "Ge73": "P88 2.43, Ge71 2.60, Ge62 2.60, Ge61 2.62, Ge49 2.88", "P88": "F91 1.59, F90 1.59, Ge73 2.43", "F89": "Ge63 1.77"}, "hirshfeld_charges_e": {"Ge63": 0.16, "Ge73": 0.04, "P88": 0.28, "F89": -0.26}, "gap_eV": {"r²SCAN+rVV10": 0.52, "HSE06-D3(BJ)": 0.79}, "dipole_e_Å": -0.41}]}, "structures": {"about": "Positions in Å of the reacting groups and the atoms that hold them, with the vacuum along +z. The minima and saddles are r²SCAN+rVV10's. The slab is periodic in its plane, so two bonded atoms may be printed a cell apart.", "the path's start": "Ge49 2.32 0.02 13.65; Ge50 2.15 4.02 14.24; Ge51 -1.08 5.89 14.21; Ge59 -1.07 2.15 14.24; Ge61 3.42 -1.90 14.81; Ge62 3.42 1.94 14.81; Ge63 -0.01 4.04 15.44; Ge71 0.11 0.02 14.80; Ge73 2.31 0.02 16.24; P88 0.81 2.89 18.31; F89 1.43 4.32 18.56; F90 -0.68 3.23 18.72; F91 1.23 2.27 19.70", "the saddle": "Ge49 2.34 -0.04 13.72; Ge50 2.40 3.98 14.16; Ge51 -1.18 6.07 14.21; Ge59 -1.17 1.91 14.16; Ge61 3.37 -1.83 15.11; Ge62 3.37 1.82 14.95; Ge63 0.01 3.99 14.62; Ge71 0.22 -0.01 14.96; Ge73 2.18 0.25 16.74; P88 0.95 2.39 17.33; F89 0.09 3.90 16.71; F90 -0.25 2.11 18.30; F91 1.82 3.28 18.28", "the path's end": "Ge49 2.32 0.01 13.58; Ge50 2.35 3.97 14.21; Ge51 -1.16 6.04 14.19; Ge59 -1.14 1.95 14.22; Ge61 3.36 -1.81 14.89; Ge62 3.39 1.79 14.90; Ge63 0.00 4.01 14.84; Ge71 0.24 -0.03 14.90; Ge73 2.31 0.01 16.46; P88 2.27 0.05 18.90; F89 0.00 4.02 16.62; F90 1.75 -1.44 19.08; F91 3.83 -0.23 19.11"}, "notes_on_the_results": {"doubts": ["The (2×2) pattern is a model of the real face's larger c(2×8) reconstruction.", "DFT also followed a path whose top lies 0.32 eV lower. It was passed over for a side reaction or for its product, so there may be an easier way."]}, "run_times": ["search for the step's paths with the learned potential PET-MAD and D3(BJ) (91 atoms): 693 s on 16 vCPUs (AMD EPYC).", "starts for a second search with the learned potential PET-MAD and D3(BJ) (91 atoms): 286 s on 8 vCPUs (AMD EPYC).", "searches for saddles and their ends with a learned potential, and not DFT (91 atoms): 68 s on one shared H100.", "single points on a second search's paths with the learned potential PET-MAD and D3(BJ) (91 atoms): 54 s on 4 vCPUs (Intel Xeon).", "r²SCAN+rVV10 relaxation in VASP, with the learned potential PET-MAD choosing the steps, 9 runs (87 to 91 atoms): 374 to 2,955 s each on 32 vCPUs (AMD EPYC, Intel Xeon).", "r²SCAN+rVV10 single point in VASP, after a rough start in RPBE, 13 runs (87 to 91 atoms): 2,060 to 3,937 s each on 32 vCPUs (AMD EPYC, Intel Xeon).", "r²SCAN+rVV10 relaxation of a molecule in VASP, with the learned potential PET-MAD choosing the steps (4 atoms): 199 s on 8 vCPUs (Intel Xeon).", "r²SCAN+rVV10 single point of a molecule in VASP, after a rough start in RPBE (4 atoms): 167 s on 8 vCPUs (AMD EPYC).", "r²SCAN+rVV10 search for saddles and their ends in VASP, with the learned potential PET-MAD choosing the steps (91 atoms): 36,933 s on 32 vCPUs (Intel Xeon).", "rev-vdW-DF2 single point in VASP, after a rough start in RPBE, 5 runs (87 to 91 atoms): 770 to 1,345 s each on 32 vCPUs (AMD EPYC, Intel Xeon).", "RPBE single point in VASP, after a rough start in RPBE, 4 runs (91 atoms): 458 to 663 s each on 32 vCPUs (AMD EPYC, Intel Xeon).", "HSE06-D3(BJ) single point in VASP, after a rough start in RPBE, 5 runs (87 to 91 atoms): 1,058 to 15,320 s each on 32 vCPUs (AMD EPYC, Intel Xeon).", "rev-vdW-DF2 single point of a molecule in VASP, after a rough start in RPBE (4 atoms): 34 s on 8 vCPUs (AMD EPYC).", "RPBE single point of a molecule in VASP, after a rough start in RPBE (4 atoms): 20 s on 8 vCPUs (AMD EPYC).", "HSE06-D3(BJ) single point of a molecule in VASP, after a rough start in RPBE (4 atoms): 28 s on 8 vCPUs (AMD EPYC).", "a single point in VASP, with no result as it ran out of memory: 512 s on 16 vCPUs (Intel Xeon).", "RPBE single point in VASP, after a rough start in RPBE (87 atoms): 600 s on 16 vCPUs (AMD EPYC).", "r²SCAN+rVV10 force constants by finite differences in VASP, 4 runs (87 to 91 atoms): 9,208 to 17,120 s each on 32 vCPUs (AMD EPYC, Intel Xeon).", "r²SCAN+rVV10 force constants by finite differences in VASP (4 atoms): 601 s on 8 vCPUs (AMD EPYC)."]}